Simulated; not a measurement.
{"formula": "LaAg3P2S8", "space_group": "C2/c", "property": "point defect", "of": {"defect": "Ag vacancy", "site": ["Ag", "8f", 0.1488, 0.1105, 0.7663]}, "method": {"name": "HSE06 supercell at one k-point, with the atoms held where r²SCAN left them after a search in PBEsol, and corrected for its size", "program": "VASP 6.6.1, with our DFT code for the band gap and the permittivities, and pydefect 0.10.1 for the correction"}, "notes": ["Charges from +1 to −1 were calculated, in a supercell of 56 atoms whose images lie 9.5 Å apart. There, at one mean-value k-point, away from Γ, VASP relaxed nine defect structures with PBEsol, and then, with r²SCAN, the best at each charge that the defect held. A relaxation stops, often at its first step in the second functional, once it is predicted to gain under 4 meV more in the first or 8 meV in the second, and that gain is counted. One that runs out of steps may have up to 50 meV left. The size correction (after Kumagai and Oba) uses a static permittivity of 7.1 to 12.4 by axis. Of two sites it is on the one that is lowest at a charge of −1, by 0.19 eV in PBEsol. Its other charges were started only there, and on another site its levels may differ.", "The remaining notes are on the crystal's structure and ground state.", "r²SCAN puts Cu's and Ag's filled d levels too high, so such a compound's gap is typically 0.6 to 1.1 eV too narrow, and can close."], "caution": "Some of these results are doubtful; see the notes after them.", "values": {"host_band_gap_eV": 3.04, "stable_charges": [0, -1], "transition_levels": [{"charges": "0/-1", "above_valence_band_eV": null, "below_conduction_band_eV": null}]}, "structure": {"cell": {"a": 16.995, "b": 9.477, "c": 9.63, "beta": 123.26}, "sites": [["Ag", "4e", 0, 0.0688, 0.25], ["Ag", "8f", 0.1488, 0.1105, 0.7663], ["La", "4e", 0, 0.4631, 0.25], ["P", "8f", 0.1003, 0.2504, 0.0679], ["S", "8f", 0.0402, 0.3131, 0.5756], ["S", "8f", 0.1256, 0.0516, 0.0173], ["S", "8f", 0.1391, 0.2494, 0.3094], ["S", "8f", 0.172, 0.3988, 0.0269]], "relaxed_in": "r²SCAN", "starting_structure": "a guess, made by putting other elements into another crystal's structure, and relaxing or resizing it with learned potentials"}, "ground_state": {"method": "r²SCAN", "program": "our DFT code", "energy_above_hull_meV_per_atom": 12, "magnetic_order": "none"}, "notes_on_the_results": {"notes": ["VASP then ran HSE06 on two of the defect's structures and on the perfect cell, with the atoms held. Those are the states that were stable in r²SCAN or might become so, and the hybrid hasn't tested any other charge. The valence-band top is the perfect cell's highest level, moved by r²SCAN's step from its k-point to the true top, and the gap of 3.0 eV is HSE06's by our DFT code.", "A carrier is widely spread in the hybrid. In so small a cell its exchange with itself and the size correction then make its level too deep, so that isn't settled. In our tests such acceptors came out 0.15 to 0.35 eV deeper than measured.", "As the Fermi level rises through the gap, the defect's charge goes from 0 to −1. (0/−1) isn't settled, and came out 0.24 eV above the valence-band top and 2.80 eV below the conduction-band bottom. No positive state was found to be stable in the gap.", "Counting from the valence-band top, the study from r²SCAN's energies, in the same gap, has (0/−1) not settled.", "At a charge of −1, its 4 nearest S (at first 2.57 to 2.71 Å away) move about 0.05 Å outwards, and its nearest Ag (at first 2.98 Å away) moves about 0.1 Å inwards. At a charge of 0, with one unpaired electron, its 4 nearest S (at first 2.57 to 2.71 Å away) move about 0.05 Å outwards, and its nearest Ag (at first 2.98 Å away) moves about 0.1 Å inwards.", "At a charge of 0 a carrier has a wide orbital, which in so small a cell gains up to 0.10 eV too much by exchange with itself, so it may be bound that much less. At a charge of 0 the structure wasn't relaxed in the hybrid, and may spread the hole too far in so polar a crystal, so its level may be deeper.", "Much of the conduction-band bottom lies on La, whose 4f levels r²SCAN misplaces, so the defect's levels are less sure than usual.", "HSE06 often makes so wide a gap too narrow, by a few tenths of an eV or, in the widest, by over 2 eV, so levels may lie further from one edge or both than is given, and one just inside the true gap may be missed."], "on_the_method": {"known_error": "This sort of defect wasn't checked systematically, but donors' levels deeper than 0.1 eV were 0.3 eV from measured ones on average, and anion vacancies' 0.5 eV."}}, "run_times": {"this_property": ["Our DFT code, r²SCAN single point (28 atoms, 16 k-points): 10 s on 4 vCPUs (AMD EPYC).", "Our DFT code, HSE06 single point with band energies (28 atoms, 16 k-points, bands at 4 k-points): 3.6 min on 32 vCPUs (Intel Xeon).", "Our DFT code, r²SCAN single point with band energies (28 atoms, 3×3×3 k-mesh, bands at 4 k-points): 15 s on 16 vCPUs (Intel Xeon).", "Our DFT code, r²SCAN DFPT Γ-point phonons, permittivity and Born charges with their ground state (28 atoms, 3×3×3 k-mesh, further k-points of its own for the field's response): 4.0 min on 16 vCPUs (Intel Xeon).", "pydefect, finite-size charge corrections, 18 runs: 2 to 3 s each on 4 vCPUs (AMD EPYC), summing to 48 s.", "Its runs, timed or not, include those on the perfect crystal, and the semilocal search for the defect's structures."]}}